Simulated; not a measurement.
{"formula": "SrLaAuTe2S", "space_group": "Cmcm", "property": "spin–orbit splittings at the band edges", "method": {"name": "r²SCAN with spin–orbit coupling", "program": "dft", "known_error": "In our tests on 11 semiconductors with no atom heavier than tellurium, r²SCAN's split-off energies were typically 5% under the measured ones (in Carrier and Wei, arXiv:cond-mat/0403409), while its gaps are usually too narrow, and its spin splittings have had only one test against measurement (Sakano et al., arXiv:1205.3005)."}, "notes": ["The bands, and so the gap, were made self-consistent with spin–orbit coupling, with no atom moved.", "The crystal has an inversion, which with time reversal keeps every level twofold, so no band's spins are split.", "Coordinates of k are in the reciprocal axes of the conventional cell.", "The remaining notes are on the crystal's structure and ground state.", "Without spin–orbit coupling, a narrow gap in r²SCAN+rVV10 of a compound of Sb, Te, Hg or Tl can be too wide as well as too narrow.", "With spin–orbit coupling a gap in r²SCAN+rVV10 is usually too narrow, so it needn't be nearer the real one than the gap without."], "values": {"r²SCAN_gap_without_the_coupling_eV": 1.06, "r²SCAN_gap_with_the_coupling_eV": 0.95, "valence_top_at": "Γ", "conduction_bottom_at": "zone-boundary point k = (0, 1, 0)", "valence_spin_splitting_meV": 0, "valence_spin_splitting_coefficient_α_eV_Å": 0, "conduction_spin_splitting_meV": 0, "conduction_spin_splitting_coefficient_α_eV_Å": 0}, "structure": {"cell": {"a": 4.384, "b": 14.563, "c": 10.844}, "sites": [["Sr", "4c", 0, 0.2769, 0.25], ["La", "4a", 0, 0, 0], ["Au", "4c", 0, 0.5228, 0.25], ["Te", "8f", 0, 0.346, 0.5662], ["S", "4c", 0, 0.923, 0.25]], "relaxed_in": "r²SCAN+rVV10", "starting_structure": "a calculated one from the Open Quantum Materials Database"}, "ground_state": {"method": "r²SCAN+rVV10", "program": "dft", "energy_above_hull_meV_per_atom": 98, "magnetic_order": "none"}, "notes_on_the_results": {"notes": ["Without the coupling, neither edge is a threefold level that lies clear of the other bands, so no split-off energy is given."]}, "run_times": {"this_property": ["r²SCAN single point, 2 runs (12 atoms): 13 s (48 k-points) and 20 s (120 k-points) on 4 vCPUs (AMD EPYC).", "r²SCAN single point with band energies (12 atoms, 48 k-points, bands at 52 k-points): 10 s on 16 vCPUs (AMD EPYC).", "r²SCAN single point with band energies (12 atoms, 48 k-points, bands at 13 k-points): 13 s on 4 vCPUs (AMD EPYC).", "r²SCAN+SOC single point with band energies (12 atoms, 48 k-points, with a search for the band edges over many further k-points): 13 s on 16 vCPUs (AMD EPYC).", "Together these used 9.2 vCPU-minutes."]}}